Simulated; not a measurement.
{"formula": "YAuAl3", "space_group": "I4mm", "property": "electron–phonon coupling and superconductivity", "method": {"name": "Harmonic phonons and their coupling to the electrons by linear response in PBEsol, with spin–orbit coupling, and then the isotropic Eliashberg equations, with an assumed μ* of 0.13, the conventional value (arXiv:cond-mat/9604124), which we take at the phonons' root mean square energy", "program": "dft", "known_error": "In our tests on 11 heavy superconductors it gave 0.4 to 3.4 times the measured transition temperatures, and typically 0.8 times."}, "notes": ["The mesh of phonons stands for a supercell 12 Å wide. The electrons' smearing of 0.4 eV, with which the phonons were calculated, can hide a weak charge-density wave. For the sums over the Fermi surface, the phonons and their coupling were interpolated onto a much denser mesh.", "A transition temperature of zero means that none was found down to 0.1 K.", "It's in PBEsol since we don't run r²SCAN's linear response with spin–orbit coupling."], "caution": "Some of these results are doubtful; see the notes after them.", "structure": {"cell": {"a": 4.183, "c": 11.106}, "sites": [["Y", "2a", 0, 0, 0], ["Au", "2a", 0, 0, 0.371], ["Al", "2a", 0, 0, 0.5913], ["Al", "4b", 0, 0.5, 0.24]], "relaxed_in": "r²SCAN", "starting_structure": "a calculated one, made by putting other elements into a structure from the Materials Project or the Crystallography Open Database and relaxing it with the learned potential PET-OMat"}, "values": {"electron_phonon_coupling_lambda": 0.24, "lambda_by_the_element_that_moves": {"Y": 0.07, "Au": 0.08, "Al": 0.09}, "three_lowest_branches_share_of_lambda_percent": 40, "most_strongly_coupled_share_of_the_zone_that_gives_half_of_lambda_percent": 39, "superconducting_temperature_K": 0.0, "superconducting_temperature_at_other_mu_star_K": {"0.10": 0, "0.16": 0}, "superconducting_temperature_anisotropic_K": 0.0, "sommerfeld_coefficient_with_phonon_enhancement_mJ_per_K2_per_mol_of_formula_units": 3.4, "states_of_both_spins_at_fermi_level_per_eV_per_atom": 0.23, "plasma_energy_eV": 4.0, "root_mean_square_fermi_speed_1e6_m_per_s": 0.71, "coupling_weighted_logarithmic_mean_phonon_energy_meV": 14, "coupling_weighted_root_mean_square_phonon_energy_meV": 21, "lambda_times_mean_square_phonon_energy_meV2": 110, "phonon_energy_below_which_half_of_lambda_lies_meV": 12, "highest_phonon_energy_meV": 49}, "ground_state": {"method": "r²SCAN", "program": "dft", "energy_above_hull_meV_per_atom": 0, "magnetic_order": "none"}, "notes_on_the_results": {"notes": ["The values aren't for the structure given, but for the one to which it relaxes again in PBEsol without spin–orbit coupling, where its volume is 1.4% smaller.", "With an eighth of the points on the mesh for the Fermi surface, λ comes out within 1%. The full mesh's density of states is within 3% of the converged one. The phonons' own mesh wasn't refined. At q = (0.5, 0, 0.5) in the reciprocal axes of the cell that is given, where a distortion would double the primitive cell, the phonons are merely interpolated, so an instability there could be missed."]}, "run_times": {"this_property": ["PBEsol single point, 2 runs (5 atoms): 4 s (100 k-points) and 8 s (864 k-points) on 4 vCPUs (Intel Xeon).", "PBEsol relaxation (5 atoms, 400 k-points, 6 steps): 6 s on 4 vCPUs (Intel Xeon).", "PBEsol+SOC DFPT electron–phonon coupling with its ground state, Boltzmann resistivity and Eliashberg equations (5 atoms, 432 k-points, 16-point q-mesh, 16,000-point fine k- and q-mesh): 1.9 h on 60 vCPUs (Intel Xeon).", "Together these used 113 vCPU-hours."]}}